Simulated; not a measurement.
{"formula": "Sb2CNH3F14", "space_group": "P2_1/m", "property": "Bader charges", "method": {"name": "r²SCAN+rVV10, with Bader's analysis of the density", "program": "our DFT code", "known_error": "In our tests on over 100 crystals, our DFT code's and VASP's mean charges of an element differed by 0.01 e in the median, and by about 0.3 e at most, in perchlorates, where our DFT code's match a calculation with all the electrons."}, "notes": ["Sites are numbered by element in the order of the structure's list, and are given only where an element's atoms differ by 0.05 e or more.", "A Bader charge is not an oxidation state: in a salt it's usually smaller, and in an alloy it also counts how the atoms share the space.", "Our own script averages the atoms' charges, and gives any maximum of the density on a bond between two like atoms of a non-metal or metalloid to those atoms.", "The values leave out spin–orbit coupling.", "The remaining notes are on the crystal's structure and ground state.", "In a crystal of molecules, the gap in r²SCAN+rVV10 was typically 35 to 45% narrower than by G₀W₀ in our tests."], "values": {"mean_charges_e": {"Sb": 3.4, "C": 2.37, "N": -1.09, "H": 0.54, "F": -0.69}, "charges_of_unlike_sites_e": {"F1": -0.74, "F2": -0.7, "F3": -0.68, "F4": -0.71, "F5": -0.66, "F6": -0.7, "F7": -0.68, "F8": -0.71, "F9": -0.7, "F10": -0.66}, "mean_basin_volumes_Å3": {"Sb": 8.3, "C": 2.1, "N": 11.2, "H": 2.3, "F": 15.4}}, "structure": {"cell": {"a": 7.408, "b": 7.47, "c": 9.414, "beta": 100.59}, "sites": [["Sb", "2e", -0.0039, 0.25, 0.3406], ["Sb", "2e", 0.2516, 0.25, 0.0194], ["C", "2e", 0.5422, 0.25, 0.614], ["N", "2e", 0.7099, 0.25, 0.7267], ["H", "2e", 0.6747, 0.25, 0.8273], ["H", "4f", 0.2136, 0.6376, 0.2852], ["F", "2e", 0.0393, 0.25, 0.1331], ["F", "2e", 0.0597, 0.25, 0.859], ["F", "2e", 0.4158, 0.25, 0.1952], ["F", "2e", 0.4367, 0.25, 0.9078], ["F", "2e", 0.5906, 0.25, 0.4858], ["F", "2e", 0.9787, 0.25, 0.5362], ["F", "4f", 0.1769, 0.5711, 0.7159], ["F", "4f", 0.1833, 0.074, 0.3689], ["F", "4f", 0.235, -0.0006, 0.0323], ["F", "4f", 0.4465, 0.105, 0.6294]], "relaxed_in": "r²SCAN+rVV10", "starting_structure": "a calculated one from the Materials Project"}, "ground_state": {"method": "r²SCAN+rVV10", "program": "our DFT code", "energy_above_hull_meV_per_atom": 18, "magnetic_order": "none"}, "run_times": {"this_property": ["Our DFT code, r²SCAN+rVV10 single point with Bader charges (42 atoms, 72 k-points): 16 s on 16 vCPUs (AMD EPYC)."]}}